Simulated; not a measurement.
{"formula": "Nb4Ga2CN", "space_group": "P-3m1", "property": "orbital make-up of the electronic states", "method": {"name": "r²SCAN, with Löwdin's projections of the states", "program": "our DFT code", "known_error": "In our tests on 61 crystals, our DFT code and VASP agreed within 0.05 eV on a centre and 1 point on a share nine times in ten, but another choice of orbitals often changes a share by 10 to 60% of itself, and typically moves a centre by 0.1 eV, or by 0.3 for an early metal's d and 0.7 for a metal's p."}, "notes": ["Our DFT code projects the states on free atoms' orbitals, made orthogonal by Löwdin's method, and our own script averages over energy, so counts and shares are approximate.", "A shell's centre is the mean energy of the middle 80% of its filled states, over all its element's atoms, and its marks are the means around their 10% and 90% points. Its count includes its share of the bonds, so a formally empty shell has one too.", "What a shell has below the lowest energy that is counted, as in the 2s bands of N, O and F, is left out, so its count can be short.", "Energies are from the Fermi level, and states are counted down to −12 eV, or −17 for Ga 4s. A shell may have gaps between its marks, so its centre is a mean and needn't be a level. Weight in a distant band can pull a mark far out, and the centre too.", "Densities of states are of both spins, and are converged to about 5%, except beside narrow peaks and in dips. Those at the Fermi level are averaged over about 0.1 eV, so beside a steep edge they take in its tail.", "The rest of the states lies in shells that aren't named, such as most elements' outer s, or in no orbital, as between the atoms. Most metals' empty p shells aren't projected on, so their neighbours' counts and shares take in part of that weight."], "structure": {"cell": {"a": 3.056, "c": 13.979}, "sites": [["Nb", "2d", "1/3", "2/3", 0.0901], ["Nb", "2d", "1/3", "2/3", 0.4046], ["Ga", "2d", "1/3", "2/3", 0.7516], ["C", "1a", 0, 0, 0], ["N", "1b", 0, 0, 0.5]], "relaxed_in": "r²SCAN", "starting_structure": "a calculated one from the Open Quantum Materials Database"}, "values": {"filled_shells": {"Nb 4d": {"electrons_per_atom": 3.9, "centre_eV": -3.1, "lower_mark_eV": -6.5, "upper_mark_eV": -0.6}, "Ga 4s": {"electrons_per_atom": 1.1, "centre_eV": -6.6, "lower_mark_eV": -9.2, "upper_mark_eV": -3.5}, "Ga 4p": {"electrons_per_atom": 2.1, "centre_eV": -3.21, "lower_mark_eV": -7.5, "upper_mark_eV": -1.4}, "C 2p": {"electrons_per_atom": 3.1, "centre_eV": -4.83, "lower_mark_eV": -6.2, "upper_mark_eV": -3.1}, "N 2p": {"electrons_per_atom": 4.0, "centre_eV": -5.99, "lower_mark_eV": -7.1, "upper_mark_eV": -3.6}}, "states_at_the_fermi_level_per_eV_per_atom": 0.33, "mean_states_per_eV_per_atom_in_ranges_from_the_fermi_level": {"−1.5 to 0 eV": 0.38, "−0.3 to 0 eV": 0.46, "0 to 0.3 eV": 0.31, "0 to 1.5 eV": 0.58}, "shares_at_the_fermi_level_percent": {"Nb 4d": 87, "Ga 4p": 5, "N 2p": 3, "C 2p": 2, "the rest": 2}, "states_at_the_fermi_level_per_eV_per_atom_of_its_element": {"Nb 4d": 0.57, "Ga 4s": 0.006, "Ga 4p": 0.062, "C 2p": 0.063, "N 2p": 0.085}}, "ground_state": {"method": "r²SCAN", "program": "our DFT code", "energy_above_hull_meV_per_atom": 58, "magnetic_order": "none"}, "notes_on_the_results": {"notes": ["Within 1.5 eV of the Fermi level the density of states, per eV and atom and averaged over about 0.1 eV, is highest (0.84) at the upper end of that range. Within 1.5 eV of the Fermi level it is lowest (0.27) at −1.10 eV."]}, "run_times": {"this_property": ["Our DFT code, r²SCAN single point with density of states (8 atoms, 507 k-points, 3,125-point k-mesh for the density of states): 13 s on 16 vCPUs (AMD EPYC)."]}}